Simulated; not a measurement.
{"formula": "CaYPd2", "space_group": "P4/mmm", "property": "relaxed structure and formation energy", "method": {"name": "r²SCAN", "program": "dft", "known_error": "On alloys and other crystals with few anions or none in our tests, it missed measured formation enthalpies by 0.05 eV per atom and volumes by 1.5% on average. Its competing phases and elements may have used any of our builds. Put on one zero, their energies agreed within 0.13 meV per atom in nine of ten, but about one magnetic run in fifty ended in another state."}, "notes": ["A learned potential took the relaxation's first steps, and DFT finished it. No distortion of lower symmetry was looked for, except any that an order of spins or orbitals brings, so the crystal may be unstable against one.", "The hull is built from a list of measured and predicted phases of these elements, in the same method. Most of those were relaxed by a learned potential and then loosely by DFT, which in a few left the potential's cell as it was.", "In our tests the cohesive energies of 22 transition metals missed by 0.4 eV per atom on average, and a compound carries its elements' errors in proportion.", "The states at the Fermi level are averaged over about 0.1 eV.", "The formation energy is relative to fcc Ca, hcp Y (ferromagnetic in r²SCAN, unlike the real metal; the moments lower that metal by about 40 meV per Y atom) and fcc Pd (ferromagnetic in r²SCAN, unlike the real metal; the moments lower that metal by about 10 meV per Pd atom)."], "values": {"formation_energy_eV_per_atom": -0.779, "energy_above_hull_meV_per_atom": 26, "cohesive_energy_eV_per_atom": 4.38, "band_gap_eV": 0.0, "states_at_fermi_level_per_eV_per_atom": 0.46, "unenhanced_sommerfeld_coefficient_mJ_per_K2_per_mol_of_atoms": 1.08, "density_g_per_cm3": 6.66, "volume_Å3_per_atom": 21.31, "magnetic_order": "none", "dimensions_of_bonding": 3, "is_polar": false, "nearest_neighbours_Å": {"Ca–Pd": 3.02, "Y–Pd": 3.02}, "neighbours": {"Ca": "8 Pd at 3.02 Å, 2 Ca at 3.48 Å and 4 Y at 3.50 Å", "Y": "8 Pd at 3.02 Å, 2 Y at 3.48 Å and 4 Ca at 3.50 Å", "Pd": "4 Ca at 3.02 Å, 4 Y at 3.02 Å and 6 Pd (2 at 3.48 and 4 at 3.50 Å)"}, "lowest_mixture_of_other_formulas": [{"formula": "Y3Pd4", "space_group": "R-3", "share_of_atoms": 0.583, "formation_energy_eV_per_atom": -0.933, "structure_is_from": "the Materials Project"}, {"formula": "Ca3Pd2", "space_group": "R-3", "share_of_atoms": 0.417, "formation_energy_eV_per_atom": -0.621, "structure_is_from": "the Materials Project"}], "energy_above_that_mixture_meV_per_atom": 24}, "structure": {"cell": {"a": 4.948, "c": 3.481}, "sites": [["Ca", "1a", 0, 0, 0], ["Y", "1c", 0.5, 0.5, 0], ["Pd", "2e", 0, 0.5, 0.5]], "relaxed_in": "r²SCAN", "before_relaxation": {"source": "a calculated one from the Alexandria database", "space_group": "P4/mmm", "cell": {"a": 4.988, "c": 3.49}, "sites": [["Ca", "1a", 0, 0, 0], ["Y", "1c", 0.5, 0.5, 0], ["Pd", "2e", 0, 0.5, 0.5]]}}, "notes_on_the_results": {"notes": ["The crystal lies 26 meV per atom above another structure of this formula, one from Alexandria in space group P4/mmm too but with its atoms arranged differently. That structure has a formation energy of −0.805 eV per atom and 21.7 Å³ per atom, and is listed with 4 atoms in its primitive cell. On its own mesh of k-points, that structure's gap is zero in r²SCAN.", "No lower state came from starting with parallel or opposed spins."]}, "run_times": {"relaxation_and_ground_state": ["The learned potential PET-MAD, first guess at the structure, which DFT may not use (4 atoms): 14 s on 4 vCPUs (AMD EPYC).", "r²SCAN single point, 12 runs: from 6 s (4 atoms, 350 k-points, spin-polarised, light settings) to 19 s (8 atoms, 180 k-points, spin-polarised, light settings) on 4 vCPUs, summing to 2.3 min.", "r²SCAN relaxation (4 atoms, 432 k-points, 4 steps): 22 s on 4 vCPUs (Intel Xeon).", "r²SCAN relaxation (4 atoms, 2,560 k-points, 5 steps): 9 s on 16 vCPUs (AMD EPYC).", "r²SCAN single point with band energies (4 atoms, 504 k-points, bands at 249 k-points): 15 s on 4 vCPUs (Intel Xeon).", "Together these used 15 vCPU-minutes."]}}